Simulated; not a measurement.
{"formula": "AgIn2SbO6", "space_group": "R3", "property": "spontaneous polarisation and its reversal", "method": {"name": "r²SCAN, by the Berry phase along a path from a relaxed non-polar structure, at 0 K", "program": "The DFT code, with our own scripts for that structure, the path, the branch and the barrier", "known_error": "In our tests on 22 ferroelectric phases, the polarisation at 0 K was typically 28% from the one measured at finite temperature and usually too high, by half or more in all five with barriers under 5 meV per atom. At worst it was 6.6 times the measured one in SrBi₂Ta₂O₉ and 3.5 times in Sn₂P₂S₆, or 1.9 and 2.3 times other published values, which we took up only after seeing those misses. No measurement tests the barrier or the field."}, "notes": ["The polarisation is the change from the reference, a non-polar structure halfway to the reversed crystal, on the one branch that the Berry phase follows over 7 points of a path from there to the crystal, which are interpolated and not relaxed. It is the charge that this route carries, and one that moves other atoms, or turns whole molecules, can give another size or the opposite sign.", "The reference was relaxed with its symmetry held, and is given with its own axes, origin and order of sites.", "The shifts of the crystal's sites run from the reference to the crystal, and are measured from the mean of the O atoms.", "The ideal field comes from the path's steepest slope of the energy against the polarisation, with the whole crystal turning over at once. Real crystals switch at far lower fields, by moving the walls between domains, if they don't break down first.", "Of four far references that were found, DFT was given only the two that a learned potential, PET-OMat, chose after relaxing each itself. No value here is the potential's.", "References were sought only in the crystal's primitive cell. An antipolar order that needs a larger cell wasn't tried, and could lie far lower, even below the crystal.", "The values leave out spin–orbit coupling.", "The remaining notes are on the crystal's structure and ground state.", "r²SCAN puts Cu's and Ag's filled d levels too high, so such a compound's gap is typically 0.8 to 1.5 eV too narrow, and can close."], "caution": "Some of these results are doubtful; see the notes after them.", "structure": {"cell": {"a": 5.526, "c": 14.791}, "sites": [["Ag", "3a", 0, 0, 0], ["In", "3a", 0, 0, 0.2295], ["In", "3a", 0, 0, 0.7444], ["Sb", "3a", 0, 0, 0.5409], ["O", "9b", 0.0205, 0.346, 0.1433], ["O", "9b", 0.0845, 0.7122, 0.2973]], "relaxed_in": "r²SCAN", "starting_structure": "a calculated one from the Alexandria database"}, "values": {"spontaneous_polarisation_μC_per_cm2": 92.4, "switching_barrier_upper_bound_meV_per_atom": 197, "polar_well_depth_upper_bound_meV_per_atom": 64.9, "ideal_switching_field_upper_bound_MV_per_cm": 101, "its_components_along_the_axes_μC_per_cm2": {"c": -92.4}, "quanta_between_branches_μC_per_cm2": {"c": 182}, "shifts_along_the_polarisation_Å": {"Ag": 0.79, "In1": 1.74, "In2": 0.23, "Sb": 0.19, "O1": -0.12, "O2": 0.12}, "reference_band_gap_eV": 0.44, "reference_energy_above_the_crystal_meV_per_atom": 64.9, "reference_structure": {"space_group": "R-3", "cell": {"a": 5.652, "c": 14.723}, "sites": [["Ag", "3a", 0, 0, 0], ["In", "6c", 0, 0, 0.2936], ["Sb", "3b", 0, 0, 0.5], ["O", "18f", 0.0195, 0.2827, 0.4146]]}}, "ground_state": {"method": "r²SCAN", "program": "dft", "energy_above_hull_meV_per_atom": 66, "magnetic_order": "none"}, "notes_on_the_results": {"notes": ["The path has a hump, 47% of the way from the crystal to the reference. It may be far smaller or absent on a better path, and another route could be easier. Without the hump, the barrier would be the reference's own height.", "The path has a gap at every point that was calculated.", "Another reference, in space group R32, lies 354 meV per atom above the crystal. It gives no polarisation, since it has no gap, or one under 0.15 eV, in r²SCAN (whose gaps are usually too narrow).", "The search went on to far references, which take a large shear, or a shift of over 1.2 Å for some atom or 0.56 Å as a root mean square. Their paths' values are printed only for comparison, since a real crystal may well not switch by so long a route.", "A far one, in space group R32, lies 220 meV per atom above the crystal. Its unrelaxed path's barrier is 551 meV per atom, and it carries 92.4 μC/cm².", "A far one, in space group P-1, lies 335 meV per atom above the crystal. It gives no polarisation, since it has no gap, or one under 0.15 eV, in r²SCAN (whose gaps are usually too narrow)."]}, "run_times": {"this_property": ["r²SCAN relaxation, 3 runs (10 atoms, 162 k-points): from 10 s (2 steps) to 17 s (10 steps) on 4 vCPUs (Intel Xeon), summing to 40 s.", "r²SCAN relaxation, 4 runs (10 atoms): from 6 s (7×7×7 k-mesh, 2 steps) to 17 s (168 k-points, 11 steps) on 16 vCPUs, summing to 45 s.", "r²SCAN single point, 3 runs (10 atoms): from 10 s (7×7×7 k-mesh) to 27 s (9×9×9 k-mesh) on 4 vCPUs (Intel Xeon), summing to 54 s.", "r²SCAN single point (10 atoms, 648 k-points): 28 s on 16 vCPUs (Intel Xeon).", "r²SCAN single point with band energies (10 atoms, 196 k-points, bands at 172 k-points): 7 s on 16 vCPUs (Intel Xeon).", "r²SCAN single point with band energies, 3 runs (10 atoms, 196 k-points): from 10 s (bands at 3 k-points) to 25 s (bands at 94 k-points) on 4 vCPUs (Intel Xeon), summing to 47 s.", "r²SCAN single point with Berry-phase polarisation, 16 runs (10 atoms, 8×8×8 k-mesh): 28 to 37 s each on 4 vCPUs (Intel Xeon), summing to 9.2 min.", "The learned potential PET-OMat, screening of polarisation-switching paths (10 atoms, 4 paths): 22 s on 4 vCPUs (Intel Xeon).", "Together these used 69 vCPU-minutes."]}}